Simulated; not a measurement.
{"formula": "Ca4CePu3N8", "space_group": "R-3m", "property": "magnetic ordering temperature, exchange couplings and magnons", "method": {"name": "r²SCAN fit to collinear orders' energies, with a classical Monte Carlo", "program": "The DFT code and UppASD 6.0.2", "known_error": "Our tests had too few crystals with such spins to give its error."}, "notes": ["These values belong to the calculated collinear order, which may well not be the real one, and another order would have others.", "The couplings are from the energies of collinear orders, with the relaxed crystal held. 14 runs were made, in cells of up to 32 atoms. The k-meshes have 36 to 80 points. The order's distortion, which is averaged out of the structure, is left out of these runs too. It lowers the calculated order, so the model can understate that order's stability and its ordering temperature.", "The Curie–Weiss temperature is much rougher than an ordering temperature, and can have the wrong sign where couplings compete.", "With the same couplings, quantum spins S would have mean-field and Curie–Weiss temperatures (S + 1)/S times as large as these classical ones.", "The remaining notes are on the crystal's structure and ground state.", "A partly filled 5f shell has several states in r²SCAN, and a calculation can end in one that is up to 0.1 eV per atom above the lowest, with another gap and another ranking of the magnetic orders.", "r²SCAN puts the filled 5f levels of plutonium too high and the empty ones too low, so the real gap may be much wider than r²SCAN's.", "With spin–orbit coupling a gap in r²SCAN is usually too narrow, so it needn't be nearer the real one than the gap without.", "r²SCAN can choose the wrong magnetic order, or give one to a crystal that really has none."], "caution": "Some of these results are doubtful; see the notes after them.", "values": {"neel_temperature_K": null}, "structure": {"cell": {"a": 7.036, "c": 17.077}, "sites": [["Ca", "3a", 0, 0, 0], ["Ca", "9e", 0.5, 0, 0], ["Ce", "3b", 0, 0, 0.5], ["Pu", "9d", 0.5, 0, 0.5], ["N", "6c", 0, 0, 0.2386], ["N", "18h", 0.1646, 0.8354, 0.0927]], "relaxed_in": "r²SCAN", "starting_structure": "a calculated one from the Alexandria database"}, "ground_state": {"method": "r²SCAN", "program": "dft", "energy_above_hull_meV_per_atom": 0, "magnetic_order": "antiferromagnetic"}, "notes_on_the_results": {"notes": ["The fit is too poor for any of the figures below to be given as a value. Such a misfit comes from couplings of more than two spins, from orbitals that are filled differently in different orders, or from longer couplings than could be fitted.", "They are fitted to E = −Σ J e·e over pairs of unit vectors, so a positive J favours parallel spins. There are 7 couplings, out to 7.0 Å, which take in those of longer bonds. Of the couplings, 3 are too small to tell from none, and taken as none. The fit misses the energies by 6.4 meV per spin, where those energies span 73 meV per spin. The spins are Pu 4.0 μB, by the orders' net moments. Spin–orbit coupling is left out, and the functional describes the f moments of Pu badly, so what follows may be far from the truth.", "The chief couplings in meV, each with the first atom's number of such neighbours and how their spins lie: Pu–Pu +18.7 (4 at 3.52 Å, 33% opposed), +5.0 (4 at 6.04 Å, 33% opposed), −5.5 (4 at 6.09 Å, 67% opposed), +9.9 (2 at 6.99 Å, 33% opposed).", "All of one atom's couplings add up to: Pu +45.6 meV. In such a sum each counts as positive where it favours this order. In the model, parallel spins lie 23 meV per spin below this order, with the structure held.", "Cooled in UppASD, the model ends in another collinear order, 23 meV per spin below this order. That gain is 50.7% of the cooled state's energy. In that state the Pu–Pu pairs at 3.52 Å that are opposed in this order have a mean cosine of +1.00, and the Pu–Pu pairs at 6.09 Å that are opposed in this order have a mean cosine of +1.00.", "In a classical Monte Carlo (UppASD) the cooled state orders at 220 K, against 357 K in mean field. That state isn't the collinear order that was calculated. The Curie–Weiss temperature is +357 K for these classical spins.", "The remaining notes are on the crystal's structure and ground state.", "The ground state's moments on plutonium are the spins alone, without the orbital moments that spin–orbit coupling brings. The real moments on plutonium, and their order, may be quite different, or they may vanish.", "In its magnetic order, a distortion strains the crystal by up to 0.3% and shifts atoms by up to 0.02 Å, which is averaged out in the structure that is given.", "The ground state's band edges weren't searched for again with spin–orbit coupling, so its gap with that may be too wide."]}, "run_times": {"this_property": ["r²SCAN single point, 13 runs (spin-polarised): from 22 s (32 atoms, 49 k-points) to 10 min (32 atoms, 36 k-points) on 16 vCPUs, summing to 53 min.", "r²SCAN single point (16 atoms, 80 k-points, spin-polarised): 2.0 min on 4 vCPUs (Intel Xeon).", "UppASD, classical Heisenberg Monte Carlo temperature scan with the model's ground state (6 spins and 42 couplings per cell, supercells of some thousands of spins): 45 s on 16 vCPUs (AMD EPYC).", "Together these used 14 vCPU-hours."]}}